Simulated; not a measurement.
{"formula": "CaY12Ni6", "space_group": "Im-3", "property": "magnetic moments under pressure", "method": {"name": "r²SCAN, from cells of slightly less and more volume with the shape and atoms relaxed, at 0 K", "program": "dft", "known_error": "In our tests of r²SCAN on three strongly magnetic metals, the net moment's fall with pressure was within 12% of the measured one in two of them, but three times too small in YFe₂, and in 29 crystals whose d ln m/d ln V was 1 or more, another meta-GGA found no magnetic order in half, and typically differed by a factor of two in the rest."}, "caution": "Some of these results are doubtful; see the notes after them.", "structure": {"cell": {"a": 9.943}, "sites": [["Ca", "2a", 0, 0, 0], ["Y", "24g", 0, 0.1868, 0.3154], ["Ni", "12e", 0.1208, 0, 0.5]], "relaxed_in": "r²SCAN", "starting_structure": "a calculated one from the Alexandria database"}, "values": {"log_moment_slope_with_log_volume": -1.4, "hydrostatic_bulk_modulus_GPa": 48.3}, "ground_state": {"method": "r²SCAN", "program": "dft", "energy_above_hull_meV_per_atom": 54, "magnetic_order": "ferromagnetic"}, "notes_on_the_results": {"notes": ["With 2% less and more volume (steps of 0.02 in ln V), and the shape and atoms relaxed, in the same magnetic order, the pressure changes by +1.00 and −0.93 GPa, which is a bulk modulus of 48.3 GPa.", "The integral of the spin density's size, which is 0.08 μB per atom, changes by +3.25% when squeezed and by −2.35% when stretched, so d ln m/d ln V is −1.40. The net moment changes by +0.014 and −0.022 μB per formula unit.", "Its elastic constants didn't settle whether the structure is mechanically stable, and these results are for it with its symmetry kept.", "The remaining notes are on the crystal's structure and ground state.", "DFT often gives a metal weak moments that the real one lacks, so this one's may not be real."]}, "run_times": {"this_property": ["r²SCAN relaxation in a fixed cell, 3 runs (19 atoms, 6×6×6 k-mesh, spin-polarised): from 82 s (3 steps) to 2.0 min (5 steps) on 16 vCPUs (Intel Xeon), summing to 5.3 min."]}}